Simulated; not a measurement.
{"formula": "Na2Ta4O11", "space_group": "R-3c", "property": "point defect", "of": {"defect": "N on O's site", "site": ["O", "18e", 0.752, 0, 0.25]}, "method": {"name": "r²SCAN supercell at one k-point, searched from several starting structures in PBEsol, corrected for its size, and set against HSE06's band edges", "program": "VASP 6.6.1, with our DFT code for the band edges and the permittivity, and pydefect 0.10.1 for the correction", "known_error": "Twenty-four acceptors' levels were 0.26 eV from measured ones on average, and mostly too deep; formation energies were 0.5 eV off for Schottky and Frenkel pairs, nearly all in halides, and a like calculation of neutral oxygen vacancies was 0.8 eV off."}, "notes": ["No charge more positive than +3 was calculated, though it may reach one, so a level may be missing, and the formation energy too high. Only the nearest neighbours are listed, so longer bonds may be left out. In such a compound of Ta, HSE06's gap may be too wide as well as too narrow, and the levels' depths err with it. The edges' error also passes into the formation energies of charged states, and of those with a shallow or localised carrier.", "The remaining notes are on the crystal's structure and ground state.", "In a wide-gap oxide of Ti, V, Nb, Ta, Mo or W, the gap in r²SCAN is typically 0 to 15% below the measured edge of absorption, by our tests.", "With spin–orbit coupling a gap in r²SCAN is usually too narrow, so it needn't be nearer the real one than the gap without."], "caution": "The crystal's structure or ground state is in some doubt; see the notes after the results.", "values": {"host_band_gap_eV": 5.01, "stable_charges": [3, 2, 1, -1], "further_charges_may_be_stable": true, "transition_levels": [{"charges": "+3/+2", "above_valence_band_eV": 1.2, "below_conduction_band_eV": 3.82}, {"charges": "+2/+1", "above_valence_band_eV": 2.15, "below_conduction_band_eV": 2.87}, {"charges": "+1/-1", "above_valence_band_eV": 2.16, "below_conduction_band_eV": 2.86}], "formation_energy_with_fermi_level_at_valence_band_top_eV": {"+3": -3.29, "+2": -2.09, "+1": 0.06, "0": 2.35, "-1": 4.37}, "formation_energy_with_fermi_level_in_mid_gap_eV": 1.86, "growth_for_these_energies": {"favours_the_defect": "most", "chemical_potentials_from_elements_at_0_K_eV": {"N": -1.03, "O": -3.63}, "in_equilibrium_with": ["N₂ gas at 1000 K and 1 bar", "solid NaTaO₃ from the Materials Project", "solid TaON from the Materials Project"]}, "unpaired_electrons": {"+3": 0, "+2": 1, "+1": 0, "-1": 0}, "capture_of_a_carrier": {"charge_before": 0, "captures": "electron", "zero_phonon_line_eV": 3.0, "relaxation_energy_eV": 1.16, "mean_phonon_energy_meV": 56, "huang_rhys_factor": 20.6, "classical_barrier_to_nonradiative_capture_eV": 0.74, "emission_peak_if_radiative_eV": 1.84, "emission_width_at_300_K_eV": 0.67}}, "structure": {"cell": {"a": 6.212, "c": 36.685}, "sites": [["Na", "12c", 0, 0, 0.1655], ["Ta", "6b", 0, 0, 0], ["Ta", "18e", 0.3633, 0, 0.25], ["O", "12c", 0, 0, 0.0939], ["O", "18e", 0.752, 0, 0.25], ["O", "36f", 0.0319, 0.2775, 0.5307]], "relaxed_in": "r²SCAN", "starting_structure": "a measured one from the Crystallography Open Database"}, "ground_state": {"method": "r²SCAN", "program": "our DFT code", "energy_above_hull_meV_per_atom": 0, "magnetic_order": "none"}, "notes_on_the_results": {"notes": ["Charges from +3 to −1 were calculated, in a supercell of 102 atoms whose images lie 10.8 Å apart. There, at one mean-value k-point, away from Γ, VASP relaxed 17 defect structures with PBEsol, and then, with r²SCAN, the best at each charge that the defect held. A relaxation stops, often at its first step in the second functional, once it is predicted to gain under 4 meV more in the first or 8 meV in the second, and that gain is counted. One that runs out of steps may have up to 50 meV left. The size correction (after Kumagai and Oba) uses a static permittivity of 43 to 75 by axis. Of three sites it is on the one that is lowest at a charge of −1, by 0.12 and 0.21 eV in PBEsol. Its other charges were started only there, and on another site its levels may differ.", "Aligned by the mean electrostatic potential, HSE06's valence-band top lies 0.71 eV below r²SCAN's, and its conduction-band bottom 0.31 eV above r²SCAN's, whose gap is 3.99 eV with the supercell's settings. These values leave out spin–orbit coupling, which narrows the ground state's gap by 0.13 eV. Unless it is said below, a deep level stays put while those edges move, so its depth changes by that edge's shift.", "The level (+1/−1) takes more than one electron at once (negative U), and there the charge 0 lies 0.14 eV higher.", "At a charge of −1, it has 3 Ta at 1.95 to 2.26 Å and 2 O at 2.43 Å, where O had 3 Ta at 2.00 to 2.41 Å and 2 O at 2.41 Å. At a charge of +1, it has 1 O at 1.45 Å and 2 Ta at 2.02 Å, where O had 3 Ta at 2.00 to 2.41 Å and 2 O at 2.41 Å (of which 1 Ta is now 3.25 Å away and 2 O are now 2.80 to 2.83 Å away), and lies 0.7 Å off the site. At a charge of +2, with one unpaired electron and 82% of the atoms' spin on one N and one O, it has 1 O at 1.34 Å and 2 Ta at 2.09 to 2.16 Å, where O had 3 Ta at 2.00 to 2.41 Å and 2 O at 2.41 Å (of which 1 Ta is now 3.24 Å away and 2 O are now 2.81 to 2.84 Å away), and lies 0.7 Å off the site, and one O atom has moved 0.7 Å towards the defect's site. At a charge of +3, it has 2 O at 1.44 to 1.47 Å and 1 Ta at 2.05 Å, where O had 3 Ta at 2.00 to 2.41 Å and 2 O at 2.41 Å (of which 2 Ta are now 2.41 to 3.27 Å away and 2 O are now 2.72 to 2.91 Å away), and lies 0.8 Å off the site, and one O atom has moved 0.9 Å towards the defect's site.", "At a charge of 0 the defect can capture an electron from the conduction-band bottom, which frees 3.00 eV. The atoms then move, by 3.1 amu^½ Å in mass-weighted distance, and give 1.16 eV to phonons, so the emission peaks at 1.84 eV. Of that relaxation, 0.36 eV is the correction for the cell's size, mostly for the ions' polarisation beyond it. The motion and its forces are only those within the cell. By the forces that set off that motion, the phonons' mean energy is 56 meV, and so the Huang–Rhys factor is 21. That makes the band 0.60 eV wide at half its height in the cold, and 0.67 eV at 300 K. The two states' parabolas cross 0.74 eV up, which is the classical barrier to capture without light. Any error in HSE06's gap passes into these energies. This capture is at the level (0/−1), 2.01 eV above the valence-band top and 3.00 eV below the conduction-band bottom. That isn't among the levels above, since the state at a charge of 0 misses being stable by 0.14 eV where it comes nearest. In that state, with one unpaired electron and 66% of the atoms' spin on one N, it has 3 Ta at 2.09 to 2.27 Å and 2 O at 2.39 Å, where O had 3 Ta at 2.00 to 2.41 Å and 2 O at 2.41 Å. Stiff modes rule the phonons' mean energy, so the Huang–Rhys factor is a lower bound. The electron is taken from its band's edge, though by this method it first traps itself in this crystal, by perhaps 0.21 eV, which would lower the zero-phonon line by as much. In our tests in GaN, this method's emission peaks were 0.15 to 0.9 eV too low.", "N₂ and O₂ are taken as no richer than at 1000 K and 1 bar, and all else is at 0 K. With the Fermi level less than 1.10 eV above the valence-band top, or less than 0.65 eV below the conduction-band bottom, its energy is below zero, so it would form until it had pushed the Fermi level back.", "The remaining notes are on the crystal's structure and ground state.", "The ground state's band edges weren't searched for again with spin–orbit coupling, so its gap with that may be too wide."]}, "run_times": {"this_property": ["Our DFT code, r²SCAN single point (34 atoms, 32 k-points): 26 s on 4 vCPUs (Intel Xeon).", "Our DFT code, HSE06 single point (34 atoms, 16 k-points): 34 s on 16 vCPUs (AMD EPYC).", "Our DFT code, r²SCAN single point with band energies (34 atoms, 50 k-points, bands at 4 k-points): 13 s on 4 vCPUs (AMD EPYC).", "Our DFT code, r²SCAN DFPT Γ-point phonons, permittivity and Born charges with their ground state (34 atoms, 32 k-points, further k-points of its own for the field's response): 93 s on 16 vCPUs (AMD EPYC).", "pydefect, finite-size charge corrections, 20 runs: 2 to 3 s each on 4 vCPUs (Intel Xeon), summing to 43 s.", "Its runs, timed or not, include those on the perfect crystal, and any on an element, but not those behind its hull of competing phases."]}}